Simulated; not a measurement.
{"formula": "Rb3La3NpS8", "space_group": "R-3m", "property": "band gap", "method": {"name": "HSE06, without phonons or spin–orbit coupling", "program": "dft", "known_error": "We have no test on such magnets, and in our tests on four magnetic dioxides of actinides HSE06 missed the measured gap by 0.3 eV on average."}, "notes": ["Whether the gap is direct is judged in the zone of the magnetic cell, which is twice as large as the crystal's primitive cell and folds its bands.", "Spin–orbit coupling, which is left out, splits a partly filled f shell, and may change this gap markedly.", "The remaining notes are on the crystal's structure and ground state.", "A partly filled 5f shell has several states in r²SCAN, and a calculation can end in one that is up to 0.1 eV per atom above the lowest, with another gap and another ranking of the magnetic orders.", "The ground state's moments on neptunium are the spins alone, without the orbital moments that spin–orbit coupling brings. The real moments on neptunium, and their order, may be quite different, or they may vanish.", "r²SCAN puts the filled 5f levels of neptunium too high and the empty ones too low, so the real gap may be much wider than r²SCAN's.", "r²SCAN+rVV10 can choose the wrong magnetic order, or give one to a crystal that really has none."], "values": {"band_gap_eV": 2.93, "gap_type": "indirect", "least_direct_gap_eV": 3.04, "band_gap_with_spin_orbit_eV": null}, "structure": {"cell": {"a": 8.448, "c": 23.091}, "sites": [["Rb", "9d", 0.5, 0, 0.5], ["La", "9e", 0.5, 0, 0], ["Np", "3a", 0, 0, 0], ["S", "6c", 0, 0, 0.2667], ["S", "18h", 0.1569, 0.8431, 0.0636]], "relaxed_in": "r²SCAN+rVV10", "starting_structure": "a calculated one from the Alexandria database"}, "ground_state": {"method": "r²SCAN+rVV10", "program": "dft", "energy_above_hull_meV_per_atom": 42, "band_gap_eV": 1.12, "band_gap_with_spin_orbit_eV": 1.31, "magnetic_order": "antiferromagnetic"}, "notes_on_the_results": {"notes": ["HSE06 with spin–orbit coupling isn't set up here for magnets. The change that the coupling makes in r²SCAN+rVV10 would leave a gap of 3.12 eV, but what it does to this partly filled shell there needn't hold in HSE06.", "The remaining notes are on the crystal's structure and ground state.", "The spins lie 8.4 Å or more apart and hardly couple, so they would be paramagnetic at all but the lowest temperatures."]}, "run_times": {"this_property": ["HSE06 single point with band energies, 2 runs (30 atoms, 8 k-points, bands at 4 k-points, spin-polarised): 16 to 22 min each on 32 vCPUs (Intel Xeon).", "PBEsol+U single point, 2 runs (30 atoms, 4 k-points, spin-polarised): 43 to 92 s each on 4 vCPUs (Intel Xeon).", "PBEsol+U search for the lowest filling of the orbitals (30 atoms, 4 k-points, spin-polarised, light settings): 3.6 min on 4 vCPUs (Intel Xeon).", "Together these used 21 vCPU-hours."]}}